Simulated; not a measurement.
{"formula": "SrPdPtSn2", "space_group": "I-4m2", "property": "optical response and colour of a metal", "method": {"name": "r²SCAN", "program": "dft", "known_error": "In our tests on 21 metals, its reflectance near 633 nm missed the measured one by 4 percentage points in the median, but by 19 to 28 in copper, TiN and AuAl₂, and in an earlier test by 38 in VN."}, "notes": ["The spectrum is that of independent particles, without local fields or spin–orbit coupling. The free electrons' damping isn't calculated, but taken as 0.1 eV. The transitions between bands are smeared by 0.1 eV, and their lifetimes, which would smooth peaks and dips, are left out.", "A reflectance is a flat surface's at normal incidence, and the colour is that of its mirror reflection in daylight. They and ε are means over polarisations. The film is free-standing and has that mean ε, and the sunlight is AM1.5G. The sphere is far smaller than the wavelength, and a value for a range is a mean over photon energy. The dip is the lowest clear local minimum from 390 to 750 nm, and its place is only rough.", "The lowest plasmon is taken as the first energy at which ε₁ rises through zero with an ε₂ under 2, or under 5 if that zero is sharp. The strongest peak of energy loss can lie far higher. Over 8 eV ε₁ often grazes zero, so the plasmon can be many eV wide, and another zero could have counted. Its energy hasn't been tested against measurement."], "structure": {"cell": {"a": 4.698, "c": 10.83}, "sites": [["Sr", "2a", 0, 0, 0], ["Pd", "2c", 0, 0.5, 0.25], ["Pt", "2d", 0, 0.5, 0.75], ["Sn", "4e", 0, 0, 0.3637]], "relaxed_in": "r²SCAN", "starting_structure": "a calculated one from the Alexandria database"}, "values": {"unscreened_plasma_energy_of_free_electrons_eV": 5.32, "least_unscreened_plasma_energy_over_polarisations_eV": 5.14, "polarisation_of_plasmon_and_onset": "none, as they are those of the mean ε", "lowest_plasmon_eV": 11.73, "interband_onset_eV": null, "reflectance_percent": {"450 nm": 34, "550 nm": 49, "633 nm": 56, "650 nm": 58}, "permittivity_at_633_nm": {"ε1": -4.6, "ε2": 8.4}, "dip_in_reflectance": {"wavelength_nm": 470, "reflectance_percent": 32}, "interband_ε2": {"0.5 eV": 49, "0.75 eV": 24, "1 eV": 18, "1.25 eV": 14, "1.5 eV": 11, "2 eV": 8.1, "3 eV": 8.5, "5 eV": 6.2}, "plasmonic_quality_−ε1/ε2_at_633_nm": 0.54, "colour_CIELAB": {"L*": 75, "a*": 3, "b*": 17, "C*": 17}, "sunlight_absorbed_by_an_opaque_piece_percent": 39, "daylight_through_a_10_nm_film_percent": 48, "width_of_hyperbolic_range_eV": 0.0, "absorption_of_a_small_sphere_in_water_um2_per_um3": {"400 to 700 nm": 28, "700 to 1350 nm": 7.6}, "mean_interband_ε2_from_800_to_2500_nm": 20}, "ground_state": {"method": "r²SCAN", "program": "dft", "energy_above_hull_meV_per_atom": 64, "magnetic_order": "none"}, "notes_on_the_results": {"notes": ["The free electrons' plasma energy is 5.32 eV (5.4 across c and 5.1 along c). The mean ε₁ first rises through zero at 2.50 eV, but with an ε₂ of 6.6 that is too damped to count as a plasmon. The lowest zero that is sharp, or has little loss, is the plasmon at 11.73 eV. By axis, the lowest plasmons are: none under 8 eV (a zero at 2.45 eV is too damped) across c and 2.54 eV along c.", "Up to 8 eV, the mean ε₂ of the transitions between bands has a local peak of 8.5 at 3.0 eV. It is already over 1 at 0.3 eV, the lowest energy that is looked at, so no onset is given. A clear window, in which it stays under 1 just above the plasmon, is looked for only where the plasmon lies under 5 eV.", "At 633 nm, by axis, ε is −3.0 + 9.7i across c and −7.6 + 6.0i along c. Depending on the polarisation, it reflects 49% across c and 68% along c, a contrast of 18 points by the unrounded values.", "Between 0.5 and 5 eV, a small sphere of it in water absorbs with its most prominent peak at 2.33 eV, where its cross-section for each volume is 41 μm² per μm³ and ε is −2.8 + 3.5i for the polarisation that absorbs most. By 5 eV that cross-section has risen further, to 64. The sphere's plasmon needs ε₁ near −3.5 and a small ε₂.", "From 4.57 eV to 5.38 eV, ε₁ is negative for one polarisation and positive for another, and that is the widest of several such stretches. But to count as hyperbolic it has to be larger in size than ε₂ in both, and no such range is 0.05 eV wide. Within that stretch it comes nearest at 4.76 eV, where ε is −0.83 + 6.3i across c and 2.4 + 5.9i along c."]}, "run_times": {"this_property": ["r²SCAN single point with independent-particle optics (5 atoms, 512 k-points, 88 bands, k·p interpolation between the k-points): 1.8 min on 4 vCPUs (Intel Xeon)."]}}